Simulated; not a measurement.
{"material": "amorphous Si₇₉N₂₁ at 2.633 g/cm³", "family": "covalent amorphous films", "design": {"base": "Si", "second": "N", "second_percent": 21, "third": null, "third_percent": 0, "fourth": null, "fourth_percent": 0, "packing": 105}, "nominal_atomic_percent": {"N": 21.0, "Si": 79.0}, "method": "Learned potentials (NEPs) cooled 6 melts of about 100 atoms (starting temperature 2800 to 3200 K) at 4.9 to 330 K/ps, at the design's density. Of several coolings of each, the amorphous one of lowest energy was annealed by the learned potential PET-MAD. The amorphous ones were 6 from NEP89. r²SCAN+rVV10 then relaxed each glass's atoms at 0 K. Springs hindered gas molecules from forming while it was hot, and where there is Si they also hinder any O from bonding to C or H. The density is an input. So fast a quench leaves far more dangling bonds than a real film has, and the composition may really crystallise or unmix. VASP then calculated the cells in r²SCAN+rVV10 at one k-point, without spin. A cell counts as relaxed if no force is over 0.15 eV/Å. A learned potential proposes how the ions follow a strain or a field, and directions in which it slides are pinned. That can leave one cell's modulus a fifth too high. The moduli are Voigt's averages, an upper bound. Neighbours are counted within 0.4 Å of the sum of their covalent radii but not across four-membered rings, and their means are over the atoms other than hydrogen. The mean bond length averages each kind of bond's median, and leaves out bonds to hydrogen. The formation energy is from the elements' crystals and molecules, whose runs had their own cutoff and k-meshes, with no correction. The electrons' responses are plain r²SCAN's. The spectrum is of independent electrons on a finer mesh, with the empty bands raised by HSE06's shift. The index is at 633 nm, from ε∞ in a finite field, with that spectrum's dispersion. A defect's absorption can pull a cell's index below √ε∞.", "check_against_measurements": {"summary": "Against measurements on deposited films, at their measured densities, this method's mean error, and its root-mean-square error in a change, were: Young's modulus 15% high and 31% (9 cases, and 4 with no value); index 31% high and 76% (10 cases, and 7 with no value); dielectric constant κ 4% low and 23% (13 cases, and 1 with no value). Over amorphous materials of all sorts, they were 1% high and 2% for 50 bond lengths, and 1% high and 13% for 53 coordination numbers. The index did no better than predicting no change. No formation energy or thermal conductivity was compared.", "properties": {"Young's modulus": {"bar": "missed, with an error in a change of 31%, against a bar of 22% and 143% for predicting no change", "least_change_taken_as_resolved": "37%"}, "dielectric constant κ": {"bar": "missed, with an error in a change of 23%, against a bar of 15% and 40% for predicting no change", "least_change_taken_as_resolved": "27%"}, "mean bond length": {"bar": "missed, with an error in a change of 2.7% among films, against a bar of 2% and 22% for predicting no change", "least_change_taken_as_resolved": "4%"}, "mean coordination number": {"bar": "missed, with an error in a change of 13% (15% among films), against a bar of 10% and 69% for predicting no change", "least_change_taken_as_resolved": "17%"}}, "failed": {"refractive index": "an error in a change of 76%, against a bar of 3.5% and 18% for predicting no change"}}, "density_g_per_cm3": {"mean": 2.633, "standard_error": 0.0, "cells": 6}, "youngs_modulus_gpa": {"mean": 144.586, "standard_error": 3.999, "cells": 6}, "mean_coordination": {"mean": 3.804, "standard_error": 0.011, "cells": 6}, "mean_bond_length_angstrom": {"mean": 2.148, "standard_error": 0.004, "cells": 6}, "formation_energy_ev_per_atom": {"mean": -0.138, "standard_error": 0.014, "cells": 6}, "pressure_gpa": {"mean": 2.62, "standard_error": 0.258, "cells": 6}, "reuss_lower_bound_on_youngs_modulus_gpa": 141.224, "neighbours": {"N": {"Si": {"number": 3.008, "median_distance_angstrom": 1.749}}, "Si": {"N": {"number": 0.798, "median_distance_angstrom": 1.749}, "Si": {"number": 3.217, "median_distance_angstrom": 2.346}}}, "notes_on_the_results": {"remarks": ["Cell 2 gave no response to a field. Its gap in r²SCAN is under 0.25 eV, which is too narrow for a finite field.", "Cell 3 gave no response to a field. Its gap in r²SCAN is under 0.25 eV, which is too narrow for a finite field.", "Cell 4 gave no response to a field. Its ε∞ was very uneven or far too large, as a level in the gap can make it, and is left out.", "HSE06's highest filled and lowest empty levels at Γ, which may be a defect's, lie 0.82, 0.38, 0.61, 0.31 eV apart in the cells. It puts the six levels on each side of the gap 0.35 eV further apart, on average, than r²SCAN does."]}, "run_times": ["melt and quenches on learned NEPs in LAMMPS, and an anneal on PET-MAD-S 1.6, 6 runs (97 to 104 atoms): 4,584 to 5,149 s each on 4 vCPUs (AMD EPYC).", "r²SCAN+rVV10 relaxation in VASP, 6 runs (97 to 104 atoms): 535 to 2,366 s each on 16 vCPUs (AMD EPYC).", "r²SCAN response to a field in VASP, 2 runs (97 to 104 atoms): 2,293 to 4,468 s each on 16 vCPUs (AMD EPYC).", "r²SCAN+rVV10 force constants in VASP, 2 runs (97 to 104 atoms): 824 to 880 s each on 16 vCPUs (AMD EPYC).", "r²SCAN+rVV10 elastic constants in VASP, 6 runs (97 to 104 atoms): 823 to 1,789 s each on 16 vCPUs (AMD EPYC).", "HSE06 levels in VASP, 4 runs (97 to 104 atoms): 124 to 643 s each on 16 vCPUs (AMD EPYC).", "r²SCAN optical spectrum in VASP, 4 runs (97 to 104 atoms): 530 to 964 s each on 16 vCPUs (AMD EPYC).", "r²SCAN response to a field in VASP, with no result, 2 runs: 94 to 98 s each on 16 vCPUs (AMD EPYC)."]}